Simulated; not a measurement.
{"material": "W(110) on Zr-ended CaZrO₃(010) (orthorhombic perovskite structure)", "family": "metal films on oxides and halides", "design": {"metal": "W(110)", "substrate": "CaZrO3(010):Zr"}, "interface": "W(110) on Zr-ended CaZrO₃(010) (orthorhombic perovskite structure)", "metal_structure": "bcc", "model": "A clean film on a clean face, at 0 K. It is strained to a common cell with at least six of its atoms to a layer, and never to a smaller one or a multiple of that, even where the two lattices match, so it usually meets the face at many different sites. The work of adhesion is the work to part them, or twice the metal's surface energy if that is less. The contact angle follows from it by the Young–Dupré equation.", "method": "r²SCAN+rVV10 with PAW at 450 eV, in the DFT code. The learned potential PET-MAD searched for the face's reconstruction and the film's placing, and DFT relaxed the lowest that it found, with the ceramic's lower half held and the film's outer layers rigid. There is no dipole correction. Each material's crystal and surface energy, and an insulator's band edges, were calculated once beforehand, and aren't among this design's timed runs.", "check_against_measurements": {"summary": "The work of adhesion was compared with published wetting, mostly read at second hand (Harding 1970, Ogino 1973, Li 1992, Gladkikh 2015, and others). Nearly all is of liquid drops, whose works were divided by 0.78, the median ratio of the liquids' measured tensions to the calculated surface energies. On 46 pairs, changes were 0.73 J/m² off, against 0.84 for predicting none, but changes of substrate alone were no better than predicting none, and Fe, Co and Ni on silica came out about 1 J/m² too low. So the least change is supported only for a change of metal. A single contact angle, fitted to all pairs, does better, at 0.60. Pairs that reacted in the laboratory were left out, though some are allowed here, such as Ti on MgO. The angle was not scored, and the height and the barrier are unchecked. Three pairs that were found later, on Y₂O₃ and BaTiO₃, were missed by 0.4 to 0.6 J/m², and leave those figures nearly as they are. Only 16 of the listed crystals were compared, so the rest are unchecked, as are films of Sb, Bi and compounds.", "properties": {"work of adhesion": {"bar": "missed, with an error in a change of 0.73 J/m² where at most 0.45 was allowed, and 73% of signs right where 80% were needed", "least_change_taken_as_resolved": "0.8 J/m²"}}, "failed": {"a work of adhesion's change between two substrates": "an error in a change of 0.68 J/m², against a bar of 0.45 and 0.60 for predicting no change"}}, "warnings": ["This face's ending names its highest atoms, or an ionic crystal's highest cation, which needn't make up its whole outer plane."], "work_of_adhesion_J_per_m2": 1.97, "work_to_part_J_per_m2": 1.97, "work_to_part_before_sides_relax_J_per_m2": 3.42, "work_to_part_by_PET_MAD_J_per_m2": 1.42, "given_back_as_sides_relax_J_per_m2": {"film": 0.57, "ceramic": 0.88}, "contact_angle_degrees": 120, "metal_surface_energy_J_per_m2": 3.91, "ceramic_surface_energy_mean_of_both_faces_J_per_m2": 1.48, "first_layer_above_highest_ceramic_atom_angstrom": 2.12, "first_layer_to_nearest_ceramic_atom": {"W–Ca": {"least_angstrom": 4.38, "mean_angstrom": 4.9, "film_atoms": 9, "film_atoms_near_the_least": 3, "near_means_within_angstrom": 0.35}, "W–O": {"least_angstrom": 1.98, "mean_angstrom": 2.79, "film_atoms": 9, "film_atoms_near_the_least": 4, "near_means_within_angstrom": 0.35}, "W–Zr": {"least_angstrom": 2.85, "mean_angstrom": 3.13, "film_atoms": 9, "film_atoms_near_the_least": 7, "near_means_within_angstrom": 0.35}}, "in_the_top_angstrom_of_a_cell_of_the_bare_face": "4 O and 2 Zr", "area_angstrom2": 64.1, "film_principal_strains": [0.0382, -0.0299], "angle_as_laid_between_film_shortest_in_plane_bond_and_face_shortest_repeat_degrees": 46.0, "k_mesh": [3, 3, 1], "electron_barrier_with_HSE06_edges_eV": 1.94, "ceramic_HSE06_gap_on_its_mesh_eV": 5.66, "barrier_range_over_the_middle_atoms_eV": 0.16, "barrier_definition": "The bulk's HSE06 conduction edge, lined up on the electrostatic potential at the slab's middle atoms, less the slab's r²SCAN+rVV10 Fermi level. The range is the span of those atoms' line-ups. That span is between single sites of a thin, relaxed slab, and isn't the mean's error. In 173 test designs the innermost atoms alone moved the mean by at most about 0.25 eV.", "bulk_HSE06_and_r2SCAN_edges_seconds_on_16_CPUs": 69, "crystals": ["CaZrO₃ is indexed in Pnma, with a = 5.755 Å, b = 7.991 Å, c = 5.565 Å, as DFT relaxed it. It started from the Crystallography Open Database's entry 1532747, which PET-MAD relaxed first."], "structure_relaxed_by_PET_MAD": {"cell_angstrom": [[5.565, 5.755, 0.0], [-5.565, 5.755, 0.0], [0.0, 0.0, 34.321]], "elements": ["Ca", "Ca", "Ca", "Ca", "O", "O", "O", "O", "O", "O", "O", "O", "Zr", "Zr", "Zr", "Zr", "O", "O", "O", "O", "Ca", "Ca", "Ca", "Ca", "O", "O", "O", "O", "O", "O", "O", "O", "Zr", "Zr", "Zr", "Zr", "O", "O", "O", "O", "Ca", "Ca", "Ca", "Ca", "O", "O", "O", "O", "O", "O", "O", "O", "Zr", "Zr", "Zr", "Zr", "O", "O", "O", "O", "Ca", "Ca", "Ca", "Ca", "O", "O", "O", "O", "O", "O", "O", "O", "Zr", "Zr", "Zr", "Zr", "O", "O", "O", "O", "W", "W", "W", "W", "W", "W", "W", "W", "W", "W", "W", "W", "W", "W", "W", "W", "W", "W", "W", "W", "W", "W", "W", "W", "W", "W", "W", "W", "W", "W", "W", "W", "W", "W", "W", "W"], "positions_angstrom": [[-2.648, 6.112, 5.663], [2.917, 6.112, 5.663], [-0.135, 3.235, 5.663], [-0.135, 8.99, 5.663], [-2.242, 8.337, 5.5], [-2.242, 2.582, 5.5], [5.023, 5.46, 5.5], [-0.542, 5.46, 5.5], [1.742, 4.65, 7.01], [-3.823, 4.65, 7.01], [1.04, 1.773, 7.01], [1.04, 7.528, 7.01], [2.763, 2.894, 7.43], [2.763, 8.65, 7.43], [-5.546, 5.772, 7.43], [0.019, 5.772, 7.43], [-1.744, 6.832, 7.862], [3.821, 6.832, 7.862], [-1.04, 9.709, 7.862], [-1.039, 3.954, 7.862], [2.85, 5.451, 9.476], [-2.714, 5.451, 9.476], [-0.068, 8.329, 9.476], [-0.068, 2.574, 9.476], [2.183, 3.121, 9.471], [2.183, 8.876, 9.471], [-4.966, 5.999, 9.471], [0.599, 5.999, 9.471], [-1.097, 9.783, 11.0], [-1.097, 4.028, 11.0], [-1.686, 6.906, 11.0], [3.879, 6.906, 11.0], [-5.562, 5.753, 11.458], [0.003, 5.753, 11.458], [2.779, 2.876, 11.458], [2.779, 8.631, 11.458], [1.096, 1.729, 11.929], [1.096, 7.484, 11.929], [1.687, 4.607, 11.929], [-3.878, 4.607, 11.929], [-2.835, 6.04, 13.461], [2.698, 6.054, 13.468], [0.069, 3.178, 13.466], [0.068, 8.917, 13.462], [-2.189, 8.382, 13.48], [-2.184, 2.64, 13.478], [4.947, 5.495, 13.472], [-0.569, 5.519, 13.496], [1.71, 4.621, 15.07], [-3.875, 4.612, 15.014], [1.082, 1.726, 15.028], [1.096, 7.492, 15.039], [2.786, 2.862, 15.467], [-2.78, 2.886, 15.468], [-0.017, -0.011, 15.449], [0.01, 5.761, 15.504], [-1.682, 6.898, 15.917], [3.874, 6.908, 15.917], [-1.103, 9.771, 15.934], [-1.084, 4.031, 15.924], [2.844, 5.418, 17.441], [-2.724, 5.48, 17.454], [-0.073, 8.354, 17.512], [-0.088, 2.548, 17.45], [2.132, 3.064, 17.493], [2.182, 8.935, 17.494], [-4.991, 5.956, 17.48], [0.647, 6.048, 17.562], [-1.278, 9.873, 18.903], [-1.125, 4.161, 18.852], [-1.596, 7.012, 18.838], [3.874, 6.982, 18.867], [-5.649, 5.673, 19.427], [-0.088, 5.727, 19.524], [2.735, 2.748, 19.462], [2.882, 8.639, 19.428], [0.816, 1.807, 19.863], [0.964, 7.946, 19.916], [1.655, 4.546, 19.983], [-3.616, 4.974, 19.832], [0.519, 13.132, 21.895], [-0.835, 10.419, 22.216], [3.482, 13.638, 22.275], [-1.425, 14.935, 22.212], [-2.547, 12.408, 22.203], [1.671, 15.712, 21.981], [2.23, 10.98, 21.763], [-4.656, 14.093, 21.873], [-0.314, 17.454, 22.365], [1.929, 13.319, 24.335], [0.726, 10.763, 24.278], [-0.525, 8.212, 24.393], [0.104, 15.219, 24.374], [-1.124, 12.685, 24.331], [-2.374, 10.129, 24.364], [-1.799, 17.134, 24.415], [-3.01, 14.621, 24.312], [-4.208, 12.061, 24.372], [0.403, 13.003, 26.586], [-0.834, 10.445, 26.586], [3.494, 13.642, 26.586], [-1.452, 14.921, 26.586], [-2.689, 12.363, 26.586], [1.64, 15.561, 26.586], [2.258, 11.084, 26.586], [-4.544, 14.282, 26.586], [-0.215, 17.479, 26.586], [1.949, 13.322, 28.821], [0.712, 10.765, 28.821], [-0.524, 8.207, 28.821], [0.094, 15.241, 28.821], [-1.143, 12.683, 28.821], [-2.379, 10.125, 28.821], [-1.761, 17.159, 28.821], [-2.998, 14.601, 28.821], [-4.234, 12.044, 28.821]]}, "structure_relaxed_by_DFT": {"cell_angstrom": [[5.565, 5.755, 0.0], [-5.565, 5.755, 0.0], [0.0, 0.0, 34.321]], "elements": ["Ca", "Ca", "Ca", "Ca", "O", "O", "O", "O", "O", "O", "O", "O", "Zr", "Zr", "Zr", "Zr", "O", "O", "O", "O", "Ca", "Ca", "Ca", "Ca", "O", "O", "O", "O", "O", "O", "O", "O", "Zr", "Zr", "Zr", "Zr", "O", "O", "O", "O", "Ca", "Ca", "Ca", "Ca", "O", "O", "O", "O", "O", "O", "O", "O", "Zr", "Zr", "Zr", "Zr", "O", "O", "O", "O", "Ca", "Ca", "Ca", "Ca", "O", "O", "O", "O", "O", "O", "O", "O", "Zr", "Zr", "Zr", "Zr", "O", "O", "O", "O", "W", "W", "W", "W", "W", "W", "W", "W", "W", "W", "W", "W", "W", "W", "W", "W", "W", "W", "W", "W", "W", "W", "W", "W", "W", "W", "W", "W", "W", "W", "W", "W", "W", "W", "W", "W"], "positions_angstrom": [[-2.648, 6.112, 5.663], [2.917, 6.112, 5.663], [-0.135, 3.235, 5.663], [-0.135, 8.99, 5.663], [-2.242, 8.337, 5.5], [-2.242, 2.582, 5.5], [5.023, 5.46, 5.5], [-0.542, 5.46, 5.5], [1.742, 4.65, 7.01], [-3.823, 4.65, 7.01], [1.04, 1.773, 7.01], [1.04, 7.528, 7.01], [2.763, 2.894, 7.43], [2.763, 8.65, 7.43], [-5.546, 5.772, 7.43], [0.019, 5.772, 7.43], [-1.744, 6.832, 7.862], [3.821, 6.832, 7.862], [-1.04, 9.709, 7.862], [-1.039, 3.954, 7.862], [2.85, 5.451, 9.476], [-2.714, 5.451, 9.476], [-0.068, 8.329, 9.476], [-0.068, 2.574, 9.476], [2.183, 3.121, 9.471], [2.183, 8.876, 9.471], [-4.966, 5.999, 9.471], [0.599, 5.999, 9.471], [-1.097, 9.783, 11.0], [-1.097, 4.028, 11.0], [-1.686, 6.906, 11.0], [3.879, 6.906, 11.0], [-5.562, 5.753, 11.458], [0.003, 5.753, 11.458], [2.779, 2.876, 11.458], [2.779, 8.631, 11.458], [1.096, 1.729, 11.929], [1.096, 7.484, 11.929], [1.687, 4.607, 11.929], [-3.878, 4.607, 11.929], [-2.83, 6.048, 13.458], [2.697, 6.065, 13.465], [0.076, 3.19, 13.469], [0.078, 8.924, 13.458], [-2.184, 8.394, 13.474], [-2.179, 2.652, 13.469], [4.949, 5.505, 13.465], [-0.562, 5.534, 13.487], [1.72, 4.63, 15.054], [-3.874, 4.618, 14.991], [1.093, 1.738, 15.014], [1.104, 7.503, 15.022], [2.795, 2.87, 15.46], [-2.776, 2.896, 15.46], [-0.004, 0.0, 15.434], [0.025, 5.77, 15.495], [-1.669, 6.909, 15.906], [3.885, 6.916, 15.9], [-1.097, 9.786, 15.934], [-1.076, 4.039, 15.899], [2.861, 5.426, 17.417], [-2.687, 5.485, 17.45], [-0.05, 8.356, 17.493], [-0.084, 2.566, 17.427], [2.129, 3.08, 17.482], [2.187, 8.95, 17.479], [-4.946, 5.983, 17.457], [0.679, 6.058, 17.531], [-1.254, 9.866, 18.9], [-1.102, 4.179, 18.825], [-1.572, 7.022, 18.815], [3.898, 6.99, 18.831], [-5.636, 5.679, 19.369], [-0.043, 5.761, 19.502], [2.771, 2.752, 19.428], [2.924, 8.667, 19.412], [0.833, 1.782, 19.892], [1.03, 7.913, 19.915], [1.65, 4.523, 19.959], [-3.615, 4.971, 19.843], [0.466, 13.098, 21.891], [-0.834, 10.416, 22.198], [3.47, 13.661, 22.253], [-1.432, 14.937, 22.204], [-2.593, 12.389, 22.193], [1.649, 15.693, 21.958], [2.258, 10.995, 21.78], [-4.647, 14.119, 21.88], [-0.35, 17.474, 22.327], [1.907, 13.32, 24.286], [0.713, 10.765, 24.246], [-0.538, 8.21, 24.361], [0.088, 15.228, 24.341], [-1.144, 12.683, 24.306], [-2.396, 10.116, 24.338], [-1.808, 17.147, 24.381], [-3.023, 14.616, 24.286], [-4.222, 12.057, 24.324], [0.389, 13.001, 26.552], [-0.848, 10.443, 26.552], [3.48, 13.64, 26.552], [-1.466, 14.919, 26.552], [-2.703, 12.361, 26.552], [1.625, 15.559, 26.552], [2.244, 11.082, 26.552], [-4.558, 14.28, 26.552], [-0.23, 17.477, 26.552], [1.934, 13.321, 28.788], [0.698, 10.763, 28.788], [-0.539, 8.205, 28.788], [0.08, 15.239, 28.788], [-1.157, 12.681, 28.788], [-2.394, 10.123, 28.788], [-1.775, 17.158, 28.788], [-3.012, 14.6, 28.788], [-4.249, 12.042, 28.788]]}, "run_times": ["search of a film's placings with PET-MAD (116 atoms): 96 s on 16 vCPUs (AMD EPYC).", "r²SCAN+rVV10 relaxation of a slab, 5 runs (36 to 116 atoms): 20 to 659 s each on 16 vCPUs (AMD EPYC, Intel Xeon).", "r²SCAN+rVV10 levels of a slab (116 atoms): 112 s on 16 vCPUs (AMD EPYC)."]}